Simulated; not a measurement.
{"formula": "TcO2", "space_group": "P2_1/c", "property": "Bader charges", "method": {"name": "r²SCAN, with Bader's analysis of the density", "program": "our DFT code", "known_error": "In our tests on over 100 crystals, our DFT code's and VASP's mean charges of an element differed by 0.01 e in the median, and by about 0.3 e at most, in perchlorates, where our DFT code's match a calculation with all the electrons."}, "notes": ["A Bader charge is not an oxidation state: in a salt it's usually smaller, and in an alloy it also counts how the atoms share the space.", "Our own script averages the atoms' charges, and gives any maximum of the density on a bond between two like atoms of a non-metal or metalloid to those atoms.", "The remaining notes are on the crystal's structure and ground state.", "r²SCAN can choose the wrong magnetic order, or give one to a crystal that really has none."], "caution": "The crystal's structure or ground state is in some doubt; see the notes after the results.", "structure": {"cell": {"a": 5.508, "b": 4.804, "c": 5.533, "beta": 117.84}, "sites": [["Tc", "4e", 0.2375, 0.0079, 0.2208], ["O", "4e", 0.1139, 0.7015, 0.3791], ["O", "4e", 0.3938, 0.1839, 0.5944]], "relaxed_in": "r²SCAN", "starting_structure": "a calculated one from the Materials Project"}, "values": {"mean_charges_e": {"Tc": 2.1, "O": -1.05}, "mean_basin_volumes_Å3": {"Tc": 10.3, "O": 11.1}}, "ground_state": {"method": "r²SCAN", "program": "our DFT code", "energy_above_hull_meV_per_atom": 0, "magnetic_order": "antiferromagnetic"}, "notes_on_the_results": {"notes": ["The remaining notes are on the crystal's structure and ground state.", "Without a U, the gap in r²SCAN of a compound with moments on an open d shell can be several times too narrow."]}, "run_times": {"this_property": ["Our DFT code, r²SCAN single point with Bader charges (24 atoms, 150 k-points, spin-polarised): 46 s on 16 vCPUs (AMD EPYC)."]}}